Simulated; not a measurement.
{"formula": "CsCrO3F", "space_group": "Cc", "property": "Bader charges", "method": {"name": "r²SCAN, with Bader's analysis of the density", "program": "our DFT code", "known_error": "In our tests on over 100 crystals, our DFT code's and VASP's mean charges of an element differed by 0.01 e in the median, and by about 0.3 e at most, in perchlorates, where our DFT code's match a calculation with all the electrons."}, "notes": ["A Bader charge is not an oxidation state: in a salt it's usually smaller, and in an alloy it also counts how the atoms share the space.", "Our own script averages the atoms' charges, and gives any maximum of the density on a bond between two like atoms of a non-metal or metalloid to those atoms.", "The remaining notes are on the crystal's structure and ground state.", "In a chromate or an alkali metal's vanadate, the gap in r²SCAN can be too wide, as four were by 15 to 23% in our tests."], "caution": "The crystal's structure or ground state is in some doubt; see the notes after the results.", "structure": {"cell": {"a": 8.13, "b": 7.956, "c": 8.242, "beta": 118.37}, "sites": [["Cs", "4a", 0, 0.1398, 0], ["Cr", "4a", 0.0137, 0.3455, 0.5033], ["O", "4a", 0.0993, 0.2249, 0.4064], ["O", "4a", 0.1725, 0.4665, 0.6479], ["O", "4a", 0.4233, 0.2657, 0.1024], ["F", "4a", 0.3375, 0.0285, 0.8351]], "relaxed_in": "r²SCAN", "starting_structure": "a calculated one from the Materials Project"}, "values": {"mean_charges_e": {"Cs": 0.94, "Cr": 2.2, "O": -0.83, "F": -0.65}, "mean_basin_volumes_Å3": {"Cs": 35.1, "Cr": 7.5, "O": 18.8, "F": 17.7}}, "ground_state": {"method": "r²SCAN", "program": "our DFT code", "energy_above_hull_meV_per_atom": 0, "magnetic_order": "none"}, "notes_on_the_results": {"notes": ["The remaining notes are on the crystal's structure and ground state.", "The crystal's relaxation moved far from the starting structure."]}, "run_times": {"this_property": ["Our DFT code, r²SCAN single point with Bader charges (12 atoms, 192 k-points): 24 s on 4 vCPUs (AMD EPYC)."]}}